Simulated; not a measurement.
{"formula": "Ta2MoTe6", "space_group": "Cm", "property": "electric field gradients and quadrupole couplings", "method": {"name": "r²SCAN+rVV10", "program": "dft", "known_error": "In our tests on 74 crystals, none a known magnet or with a U, 83 quadrupole couplings lay typically 10% from the measured ones, but small ones can be far off, and in four salts with nearly degenerate d orbitals Fe's Mössbauer splittings were mostly 1.6 to 3 times too large."}, "notes": ["The gradients are for atoms at rest. Vzz is the tensor's principal value of largest size. A coupling is the size of eQVzz/h, for the isotope's tabulated quadrupole moment Q (Stone, IAEA, INDC(NDS)-0833, 2021). A site's number counts its element's sites in the structure's order.", "Spin–orbit coupling is left out, which can move the gradients at and beside Ta and Te. In our tests it moved some heavy elements' by next to nothing, and Bi's in Bi₂Se₃ by over half.", "At Ta, Te1, Te2, Te3 and Te4, a coarser mesh of k-points may change the gradient by up to a quarter, or by 0.04 × 10²¹ V/m² where it is small.", "The gradients are those of the magnetic state, whose order, uneven filling of the orbitals or slight distortion can give a site a gradient or an asymmetry that the structure's symmetry forbids. Where it makes a site's atoms differ, the largest is given. An NQR line leaves out the hyperfine field of that order, which would split it."], "caution": "Some of these results are doubtful; see the notes after them.", "structure": {"cell": {"a": 6.321, "b": 10.95, "c": 7.252, "beta": 106.9}, "sites": [["Ta", "4b", 0, 0.1668, 0], ["Mo", "2a", 0.5025, 0, -0.0001], ["Te", "2a", 0.0862, 0, 0.7408], ["Te", "2a", 0.2582, 0, 0.2579], ["Te", "4b", 0.0784, 0.3354, 0.7398], ["Te", "4b", 0.2518, 0.3354, 0.2595]], "relaxed_in": "r²SCAN+rVV10", "starting_structure": "a guess, made by putting other elements into another crystal's structure, and relaxing or resizing it with learned potentials"}, "values": {"sites": {"Ta": {"Vzz_1e21_V_per_m2": -19.5, "asymmetry": 0.02, "isotope": "181Ta", "quadrupole_coupling_size_MHz": 1498, "highest_NQR_line_MHz": 321}, "Mo": {"Vzz_1e21_V_per_m2": -7.75, "asymmetry": 0.07, "Vzz_axis": "at 49° to its shortest bond (to Te)", "isotope": "95Mo", "quadrupole_coupling_size_MHz": 4.12, "highest_NQR_line_MHz": 1.24}, "Te1": {"Vzz_1e21_V_per_m2": -12.8, "asymmetry": 0.95}, "Te2": {"Vzz_1e21_V_per_m2": -13.2, "asymmetry": 0.91}, "Te3": {"Vzz_1e21_V_per_m2": -12.4, "asymmetry": 0.96}, "Te4": {"Vzz_1e21_V_per_m2": -13.5, "asymmetry": 0.87}}}, "ground_state": {"method": "r²SCAN+rVV10", "program": "dft", "energy_above_hull_meV_per_atom": 25, "magnetic_order": "antiferromagnetic"}, "notes_on_the_results": {"notes": ["By Löwdin's projections, Mo's d orbitals hold 5.41 electrons, and dxy + dx²−y² − (dxz + dyz)/2 − dz² is −0.09, with z along the axis of Vzz. These counts move charge from anions to cations, so they compare only between sites with like neighbours, and to about 0.03 electron. A positive imbalance makes Vzz more positive, but uneven p orbitals, which aren't counted, often outweigh it.", "Where the asymmetry is near 1, Vzz's sign and axis say little.", "The remaining notes are on the crystal's structure and ground state.", "Learned potentials relaxed some other structures of this formula and put them higher, and DFT didn't calculate them, so one may still be lower.", "Only some starts reach its moments, and DFT often gives such a metal moments that the real one lacks, so this one's may not be real.", "In its magnetic order, a distortion shifts atoms by up to 0.01 Å, which is averaged out in the structure that is given."]}, "run_times": {"this_property": ["r²SCAN+rVV10 single point with electric field gradients, 2 runs (18 atoms, spin-polarised): 5.1 min (192 k-points) and 9.9 min (400 k-points) on 16 vCPUs.", "r²SCAN+rVV10 single point (18 atoms, 180 k-points, spin-polarised): 4.8 min on 16 vCPUs (AMD EPYC).", "Together these used 5.3 vCPU-hours."]}}